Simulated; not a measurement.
{"formula": "Li4Sr3Sn2N6", "space_group": "C2/m", "property": "refractive index and optical absorption", "method": {"name": "r²SCAN by independent particles, moved to HSE06's gap, without excitons, local fields, phonons or spin–orbit coupling", "program": "dft", "known_error": "In our tests on 54 crystals with direct gaps over 1.2 eV, it missed the refractive index measured below the gap by 3% on average, while Abbe numbers were about a quarter too high, and absorption near the edge was often only half the measured."}, "notes": ["The onsets share the error of HSE06's gap. In our tests on 150 semiconductors to which it gave 1 to 4 eV, HSE06 missed the measured gap by 0.3 eV on average, and was up to about 1 eV too narrow in ionic ones.", "The remaining notes are on the crystal's structure and ground state.", "The gap in r²SCAN is typically 20 to 30% too narrow, by our tests."], "structure": {"cell": {"a": 6.175, "b": 10.829, "c": 6.517, "beta": 93.45}, "sites": [["Li", "8j", 0.1328, 0.3077, 0.8878], ["Sr", "2a", 0, 0, 0], ["Sr", "4h", 0, 0.1796, 0.5], ["Sn", "4i", 0.3979, 0, 0.693], ["N", "4i", 0.2675, 0, 0.366], ["N", "8j", 0.2068, 0.338, 0.1909]], "relaxed_in": "r²SCAN", "starting_structure": "a guess, made by putting other elements into another crystal's structure, and relaxing or resizing it with learned potentials"}, "values": {"refractive_index_at_long_wavelengths": 2.29, "electronic_permittivity": 5.25, "refractive_index_at_589_nm": 2.44, "refractive_index_at_589_nm_by_polarisation": {"at 46° from c": 2.35, "at 42° from a": 2.47, "along b": 2.5}, "birefringence_at_long_wavelengths": 0.125, "birefringence_at_589_nm": 0.155, "abbe_number": null, "onset_of_direct_absorption_at_1_per_μm_eV": 2.63, "onset_above_band_gap_eV": 0.12, "onset_of_direct_absorption_at_10_per_μm_eV": 3.47, "direct_absorption_at_589_nm_per_μm": 0, "efficiency_of_an_ideal_solar_cell_0.5_μm_thick_by_direct_absorption_percent": 10.2}, "ground_state": {"method": "r²SCAN", "program": "dft", "energy_above_hull_meV_per_atom": 4, "magnetic_order": "none"}, "notes_on_the_results": {"notes": ["Every transition is moved up by 0.63 eV, which makes the least direct gap 2.51 eV, as in HSE06. That is also its band gap.", "The transition across r²SCAN's least direct gap, at Γ, is allowed: its Kane energy 2|p|²/m is 1.63 eV, as a mean over polarisations.", "Some polarisation reaches 1 per μm at 2.53 eV, and at 2.74 eV all of them do, a spread of 0.21 eV. The first polarisation lies at 14° from c and the last along b, 90° apart.", "Up to 10 eV, the mean ε₂, smoothed by 0.1 eV, has peaks of 5.8 at 6.0 eV and 6.6 at 7.1 eV.", "The mean index rises by 0.1793 from 656 to 486 nm, for an Abbe number of 8.0, which doesn't count, since the crystal absorbs at or near those wavelengths.", "Sunlight (AM1.5G) offers 6.1 mA/cm² above the band gap of 2.51 eV, of which a film 500 nm thick on a mirror, with no reflection at its front, absorbs 5.0. With only the radiative loss of a perfect absorber with that gap, a film's efficiency would be 10.2%."]}, "run_times": {"this_property": ["HSE06 single point with band energies (15 atoms, 45 k-points, bands at 6 k-points): 39 s on 16 vCPUs (Intel Xeon).", "r²SCAN single point with independent-particle optics (15 atoms, 80 k-points, 112 bands, k·p interpolation between the k-points): 69 s on 4 vCPUs (Intel Xeon).", "r²SCAN single point with independent-particle optics (15 atoms, 80 k-points, 1 k-point for the optics, 37 empty bands): 18 s on 4 vCPUs (Intel Xeon).", "Together these used 16 vCPU-minutes."]}}